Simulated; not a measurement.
{"formula": "C12H19BO3", "space_group": "P-1", "property": "orbital make-up of the electronic states", "method": {"name": "r²SCAN+rVV10, with Löwdin's projections of the states", "program": "our DFT code", "known_error": "In our tests on 61 crystals, our DFT code and VASP agreed within 0.05 eV on a centre and 1 point on a share nine times in ten, but another choice of orbitals often changes a share by 10 to 60% of itself, and typically moves a centre by 0.1 eV, or by 0.3 for an early metal's d and 0.7 for a metal's p."}, "notes": ["Our DFT code projects the states on free atoms' orbitals, made orthogonal by Löwdin's method, and our own script averages over energy, so counts and shares are approximate.", "A shell's centre is the mean energy of the middle 80% of its filled states, over all its element's atoms, and its marks are the means around their 10% and 90% points. Its count includes its share of the bonds, so a formally empty shell has one too.", "What a shell has below the lowest energy that is counted, as in the 2s bands of N, O and F, is left out, so its count can be short.", "Energies are from the valence-band top, and states are counted down to −12 eV. A shell may have gaps between its marks, so its centre is a mean and needn't be a level. Weight in a distant band can pull a mark far out, and the centre too.", "The shares of the highest filled and the lowest empty state are means over any states that are degenerate with them. Those within 0.3 eV can differ, since a flatter band nearby can outweigh that state.", "The rest of the states lies in shells that aren't named, such as most elements' outer s, or in no orbital, as between the atoms.", "The remaining notes are on the crystal's structure and ground state.", "In a crystal of molecules, the gap in r²SCAN+rVV10 was typically 35 to 45% narrower than by G₀W₀ in our tests."], "values": {"filled_shells": {"C 2p": {"electrons_per_atom": 3.0, "centre_eV": -4.41, "lower_mark_eV": -8.7, "upper_mark_eV": -1.5}, "H 1s": {"electrons_per_atom": 0.7, "centre_eV": -5.04, "lower_mark_eV": -9.6, "upper_mark_eV": -2.1}, "B 2p": {"electrons_per_atom": 1.3, "centre_eV": -5.32, "lower_mark_eV": -8.7, "upper_mark_eV": -2.5}, "O 2p": {"electrons_per_atom": 4.7, "centre_eV": -4.72, "lower_mark_eV": -8.8, "upper_mark_eV": -2.0}}, "shares_within_0.3_eV_of_the_valence_band_top_percent": {"C 2p": 67, "O 2p": 27, "H 1s": 3, "B 2p": 1, "the rest": 1}, "shares_within_0.3_eV_of_the_conduction_band_bottom_percent": {"C 2p": 77, "B 2p": 9, "O 2p": 6, "H 1s": 1, "the rest": 6}, "shares_of_the_highest_filled_state_percent": {"C 2p": 68, "O 2p": 27, "H 1s": 3, "B 2p": 1, "the rest": 1}, "shares_of_the_lowest_empty_state_percent": {"C 2p": 70, "B 2p": 13, "O 2p": 9, "H 1s": 1, "the rest": 6}}, "structure": {"cell": {"a": 4.989, "b": 9.796, "c": 12.622, "alpha": 76.7, "beta": 83, "gamma": 73.85}, "sites": [["C", "2i", -0.0223, 0.1674, 0.4038], ["C", "2i", 0.0444, 0.3076, 0.3411], ["C", "2i", 0.0706, 0.479, 0.8198], ["C", "2i", 0.1417, 0.6166, 0.7533], ["C", "2i", 0.2093, 0.2654, 0.9771], ["C", "2i", 0.2275, 0.9982, 0.128], ["C", "2i", 0.2445, 0.8709, 0.2063], ["C", "2i", 0.2663, 0.4053, 0.9115], ["C", "2i", 0.3905, 0.0903, 0.1354], ["C", "2i", 0.4163, 0.0744, 0.7031], ["C", "2i", 0.4325, 0.9467, 0.779], ["C", "2i", 0.4224, 0.8304, 0.292], ["H", "2i", 0.0194, 0.0872, 0.3523], ["H", "2i", -0.0087, 0.2816, 0.0104], ["H", "2i", 0.0213, 0.3824, 0.3958], ["H", "2i", 0.0811, 0.4041, 0.766], ["H", "2i", 0.1467, 0.4933, 0.1469], ["H", "2i", 0.1256, 0.6915, 0.8079], ["H", "2i", 0.0854, 0.0262, 0.0635], ["H", "2i", 0.1048, 0.118, 0.4742], ["H", "2i", 0.1145, 0.801, 0.2004], ["H", "2i", 0.2425, 0.8136, 0.5664], ["H", "2i", 0.1633, 0.3436, 0.5827], ["H", "2i", 0.2531, 0.183, 0.927], ["H", "2i", 0.2637, 0.2847, 0.3101], ["H", "2i", 0.2506, 0.4791, 0.9666], ["H", "2i", 0.2698, 0.5317, 0.4534], ["H", "2i", 0.2764, 0.0999, 0.6377], ["H", "2i", 0.3612, 0.5902, 0.7219], ["H", "2i", 0.31, 0.8733, 0.7741], ["H", "2i", 0.4831, 0.3814, 0.8777], ["B", "2i", 0.4393, 0.6889, 0.3797], ["O", "2i", 0.2241, 0.6233, 0.3991], ["O", "2i", 0.3328, 0.376, 0.558], ["O", "2i", 0.3926, 0.2169, 0.0649]], "relaxed_in": "r²SCAN+rVV10", "starting_structure": "a measured one from the Crystallography Open Database"}, "ground_state": {"method": "r²SCAN+rVV10", "program": "our DFT code", "energy_above_hull_meV_per_atom": 122, "magnetic_order": "none"}, "notes_on_the_results": {"notes": ["The remaining notes are on the crystal's structure and ground state.", "Its volume ends 9% smaller than in the measured structure from which it began. The calculation leaves out thermal and zero-point expansion."]}, "run_times": {"this_property": ["Our DFT code, r²SCAN+rVV10 single point with density of states (70 atoms, 54 k-points, 360-point k-mesh for the density of states): 2.2 min on 16 vCPUs (AMD EPYC)."]}}